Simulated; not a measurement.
{"formula": "MgRh2Ga", "space_group": "P4/mmm", "property": "electric field gradients and quadrupole couplings", "method": {"name": "r²SCAN", "program": "dft", "known_error": "In our tests on 74 crystals, 83 quadrupole couplings of various elements lay typically 10% from the measured ones, and within 25% four times in five, though small ones can be far off."}, "notes": ["The gradients are for atoms at rest. Vzz is the tensor's principal value of largest size. A coupling is the size of eQVzz/h, for the isotope's tabulated quadrupole moment Q (Stone, IAEA, INDC(NDS)-0833, 2021)."], "caution": "Some of these results are doubtful; see the notes after them.", "values": {"sites": {"Mg": {"Vzz_1e21_V_per_m2": 0.44, "asymmetry": 0.0, "isotope": "25Mg", "quadrupole_coupling_size_MHz": 2.13, "highest_NQR_line_MHz": 0.639}, "Rh": {"Vzz_1e21_V_per_m2": -0.64, "asymmetry": 0.0}, "Ga": {"Vzz_1e21_V_per_m2": -2.0, "asymmetry": 0.0, "Vzz_axis": "along c", "isotope": "69Ga", "quadrupole_coupling_size_MHz": 8.27, "highest_NQR_line_MHz": 4.14}}}, "structure": {"cell": {"a": 3.035, "c": 6.103}, "sites": [["Mg", "1a", 0, 0, 0], ["Rh", "2h", 0.5, 0.5, 0.2658], ["Ga", "1b", 0, 0, 0.5]], "relaxed_in": "r²SCAN", "starting_structure": "a calculated one from the Open Quantum Materials Database"}, "ground_state": {"method": "r²SCAN", "program": "dft", "energy_above_hull_meV_per_atom": 19, "magnetic_order": "none"}, "notes_on_the_results": {"notes": ["By Löwdin's projections, Ga's p orbital along the axis of Vzz holds 0.87 electrons, and the two across it 0.73 each on average. These counts move charge from anions to cations, so they compare only between sites with like neighbours, and to about 0.03 electron. In our tests an imbalance of under 0.2 electron followed the gradient poorly.", "At Mg and Rh, a coarser mesh of k-points may change the gradient by up to a quarter, or by 0.04 × 10²¹ V/m² where it is small.", "The remaining notes are on the crystal's structure and ground state.", "The crystal lies 19 meV per atom above another structure of this formula, one from the Materials Project in space group Fm-3m."]}, "run_times": {"this_property": ["r²SCAN single point with electric field gradients (4 atoms, 17,576 k-points): 23 s on 16 vCPUs (Intel Xeon).", "r²SCAN single point with electric field gradients (4 atoms, 7,056 k-points): 13 s on 4 vCPUs (AMD EPYC).", "r²SCAN single point (4 atoms, 3,872 k-points): 11 s on 4 vCPUs (AMD EPYC).", "Together these used 7.7 vCPU-minutes."]}}